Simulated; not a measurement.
{"formula": "NiInGaF6", "space_group": "P312", "property": "lattice thermal conductivity", "of": {"temperature_K": 600}, "method": {"name": "the phonons' Boltzmann equation with three-phonon, four-phonon and isotope scattering but none by spins, and wave-like tunnelling between branches, on forces from r²SCAN+U", "program": "The DFT code, phono3py 4.13 and FourPhonon 1.3, with our own scripts for the force constants", "known_error": "In our tests near 300 K, some in PBEsol, crystals that were too anharmonic for this method or had imaginary modes came out at 0.3 to 4 times the measured value."}, "notes": ["The crystal is taken as perfectly ordered, and any mixing of its elements on one kind of site, as in a solid solution, would usually lower the conductivity, and greatly if their masses differ widely.", "The forces are those of the ferromagnetic state that was calculated, at 0 K. Heat that the spins carry is left out, and so is their scattering of phonons. That scattering would lower the lattice's part, above all where the spins are disordered. In our test at 300 K, MnF₂, MnO and MnTe, and NiO and Fe₂O₃ with a U, came out at 0.7 to 1.4 times their measured conductivities, but Cr₂O₃ at 3.4 times.", "Wavevectors q are in the reciprocal axes of the conventional cell.", "The remaining notes are on the crystal's structure and ground state.", "In our tests on five chlorides and bromides, the gap in r²SCAN with a U was up to 1.5 eV too narrow. We have tested no fluoride, whose gap may be several eV too narrow.", "r²SCAN+U can choose the wrong magnetic order, or give one to a crystal that really has none."], "caution": "Some of these results are doubtful; see the notes after them.", "values": {"conductivity_W_per_m_K": null}, "structure": {"cell": {"a": 5.212, "c": 6.013}, "sites": [["Ni", "1a", 0, 0, 0], ["In", "1d", "1/3", "2/3", 0.5], ["Ga", "1e", "2/3", "1/3", 0], ["F", "6l", 0.3492, 0.0475, 0.8231]], "relaxed_in": "r²SCAN+U (U = 2.4 eV on Ni)", "starting_structure": "a calculated one from the Alexandria database"}, "ground_state": {"method": "r²SCAN+U", "program": "dft", "energy_above_hull_meV_per_atom": 99, "magnetic_order": "ferromagnetic", "kind_of_order_is_decided_in_this_method": false}, "notes_on_the_results": {"notes": ["The conductivity isn't settled, since at 600 K the calculated widths of its phonons are on average 15.5% of their frequencies, counting none as over 100%, and we trust this perturbation theory only up to 8%. Without four-phonon scattering, whose calculated rates are unsure once they are so high, the mean width would be 5.2%. The fitted force constants give no imaginary phonon.", "The solution itself came to 0.82 W/(m K), as a mean over directions. That and the figures below may be far off, and count as no values. In our tests, crystals that were too anharmonic mostly came out at 0.4 to 0.9 times their measured conductivities, but CuI at 4 times. The force constants were fitted to the forces in 158 randomly displaced supercells, with Born charges found by perturbation theory with PBEsol+U, on the crystal as relaxed in that, with a U of 6.2 eV on Ni.", "By direction, the solution came to 1.05 W/(m K) in the plane of a and b, and 0.37 along c.", "The heat capacity is 2.53 MJ/(m³ K). In displacements as large as classical thermal motion's, the cubic forces are 28% of the harmonic ones. The strongest bonds set that figure, which says little of a loosely held atom. Over all the modes, most of which carry little heat, the phonons' widths are on average 15.5% of their frequencies, and would be 5.2% without four-phonon scattering. Four-phonon collisions make 40% of the scattering of those that carry the heat.", "Half of the heat is carried by phonons below 114 cm⁻¹, and nine tenths below 256, in a spectrum that reaches 516 and whose widest gap runs from 272 to 303. Half is carried by free paths of over 1.0 nm, in modes that hold 5.6% of the heat capacity. Half is carried by phonons that are faster than 1.8 km/s, and half by those that live longer than 0.54 ps. These medians follow whichever modes still carry the heat, so more scattering can raise them. Those figures are of the mean over directions. In the worst one, half of the heat is carried by modes that hold 0.66% of the heat capacity, and the carriers' velocities have a median component that way of 1.1 km/s, and their lifetimes a median of 1.0 ps. In the best, those are 3.5%, 1.5 km/s and 0.54 ps.", "By frequency, in steps of 50 cm⁻¹ from zero, the shares of the heat are 25, 18, 21, 10, 14, 4, 1 and 2%, with 3% above 400. By branch, counted from the lowest at each wavevector, the first 6 carry 8, 10, 9, 3, 5 and 13%, and the other 21 together 52%.", "These are the 8 modes with the largest shares of the heat on this mesh of 1,089 wavevectors, each with its number of equivalent wavevectors, its frequency, speed and lifetime, and their joint share: branch 3 at q = (1/11, 0, 0), ×6, 29 cm⁻¹, 4.1 km/s, 3.4 ps, 4.3%; branch 2 at q = (1/11, 0, 0), ×6, 15 cm⁻¹, 2.1 km/s, 7.7 ps, 2.5%; branch 1 at q = (1/11, 0, 1/9), ×12, 16 cm⁻¹, 1.9 km/s, 4.8 ps, 2.3%; branch 3 at q = (1/11, 0, 1/9), ×12, 33 cm⁻¹, 3.5 km/s, 1.2 ps, 1.9%; branch 2 at q = (1/11, 0, 1/9), ×12, 17 cm⁻¹, 1.8 km/s, 4.6 ps, 1.8%; branch 2 at q = (1/11, 1/11, 0), ×6, 24 cm⁻¹, 2.0 km/s, 3.3 ps, 0.7%; branch 1 at q = (1/11, 0, 2/9), ×12, 22 cm⁻¹, 1.9 km/s, 1.8 ps, 0.6%; branch 7 at q = (4/11, 0, 1/3), ×12, 121 cm⁻¹, 3.2 km/s, 0.68 ps, 0.6%. The modes nearest Γ also stand for the longer waves that the mesh misses, so their shares, and those of the lowest frequencies, depend on the mesh. The four-phonon rates are sampled at random, so the lifetime and share of a mode that is scattered mostly that way can be far off.", "It would be 55% higher without four-phonon scattering, the same with one isotope of each element, and the same by relaxation times. Tunnelling between modes gives 52% of it, or 0.43 W/(m K), which is left out of the shares of the heat above. Our own correction for the longest sound waves, which phono3py's mesh samples poorly, gives 3% of the conductivity. In grains of 100 nm, whose walls scatter every phonon, it is 0.81 W/(m K), or 99% as much. That includes 0.43 W/(m K) of tunnelling, which was calculated again with the walls' scattering added to the modes' widths. Of the heat in those grains, tunnelling aside, half is carried below 117 cm⁻¹ and nine tenths below 257, and the lowest three branches carry 25%. With tunnelling, the conductivity within such a grain is 1.03 W/(m K) along a, 1.03 along b and 0.37 along c. Tunnelling isn't calculated again for the mean values without four-phonon scattering and with one isotope of each element, but is held at 0.43 W/(m K).", "By the fitted force constants, the lowest optical mode at Γ is 51 cm⁻¹, moving the atoms mostly along c, with 67% of its kinetic energy on In and 23% on F; and the lowest mode of the waves that double the cell, at A, is 34 cm⁻¹, moving the atoms mostly perpendicular to c, with 48% of its kinetic energy on F, 28% on Ga and 24% on Ni. Under 40 cm⁻¹ the fit can be off by tens of cm⁻¹, and can hide a weak instability. A mode can be low because its atoms are heavy, so these shares needn't show which atom is held most loosely.", "At 600 K its phonons are strongly damped. Heat then also shifts their frequencies, which is left out, and can change the value by a third or more.", "A separate calculation of its harmonic spectrum, by frozen waves, found no imaginary mode at its own wavevectors.", "The remaining notes are on the crystal's structure and ground state.", "The lowest calculated mixture of competing phases rests on the fitted energy of Ni, with which that metal's compounds are usually off by 0.1 eV for each of its atoms, and seldom by over 0.3. Alloys and other metal-rich compounds of Ni are left out in r²SCAN+U, and one of them might lower the mixture.", "The magnetic order is undecided, since the lowest states are too close to rank with confidence.", "The gap depends on the order: in r²SCAN+U and on the same k-points, another state, with opposed spins and no net moment, has a gap that is 0.16 eV wider."]}, "run_times": {"this_property": ["Drawing of randomly displaced supercells: 2 s on 4 vCPUs (Intel Xeon).", "r²SCAN+U single point, 90 runs (spin-polarised): from 11 s (36 atoms, 2×2×2 k-mesh) to 23 s (45 atoms, 12 k-points) on 16 vCPUs (AMD EPYC), summing to 23 min.", "r²SCAN+U single point, 72 runs (spin-polarised): from 14 s (27 atoms, 6 k-points) to 43 s (45 atoms, 4 k-points) on 4 vCPUs (AMD EPYC), summing to 34 min.", "PBEsol+U single point (9 atoms, 81 k-points, spin-polarised): 10 s on 4 vCPUs (AMD EPYC).", "PBEsol+U relaxation (9 atoms, 81 k-points, spin-polarised, 7 steps): 18 s on 4 vCPUs (AMD EPYC).", "PBEsol+U relaxation (9 atoms, 7×7×7 k-mesh, spin-polarised, 2 steps): 9 s on 16 vCPUs (AMD EPYC).", "PBEsol+U single point with band energies, 3 runs (9 atoms, 7×7×7 k-mesh, spin-polarised): from 18 s (bands at 28 k-points) to 29 s (bands at 63 k-points) on 4 vCPUs (AMD EPYC), summing to 73 s.", "PBEsol+U DFPT permittivity and Born charges with their ground state (9 atoms, 81 k-points, further k-points of its own for the field's response, spin-polarised): 23 s on 16 vCPUs (AMD EPYC).", "phono3py and FourPhonon, phonon Boltzmann transport with three-phonon scattering and randomly sampled four-phonon processes, after a fit of force constants to given forces (9 atoms, 1,089 three-phonon q-points): 5.4 min on 16 vCPUs (Intel Xeon).", "Together these used 10 vCPU-hours."]}}